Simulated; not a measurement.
{"formula": "C24H28B2CaN16O2", "space_group": "P-1", "property": "band gap", "method": {"name": "HSE06, without phonons or spin–orbit coupling, but for the values that name the coupling", "program": "dft"}, "notes": ["HSE06's band edges were sought on its k-mesh, at points where the ground state's bands lie at or near their edges, and where its own levels pointed to a narrower gap. So a place that symmetry doesn't fix is usually taken from those bands, and is only rough.", "Coordinates of k are in the reciprocal axes of the conventional cell."], "values": {"band_gap_eV": 5.47, "gap_type": "indirect", "valence_top_at": "zone-boundary point k = (0, 0.5, 0)", "conduction_bottom_at": "zone-boundary point k = (0.5, −0.5, 0)", "least_direct_gap_eV": 5.54, "least_direct_gap_at": "near k = (0.14, −0.54, 0.18)", "band_gap_with_spin_orbit_eV": 5.47}, "structure": {"cell": {"a": 9.203, "b": 9.581, "c": 10.217, "alpha": 94.24, "beta": 107.75, "gamma": 117.26}, "sites": [["Ca", "1a", 0, 0, 0], ["B", "2i", 0.2664, 0.6263, 0.3531], ["C", "2i", 0.0096, 0.1835, 0.3107], ["C", "2i", 0.0502, 0.439, 0.8071], ["C", "2i", 0.0602, 0.3374, 0.3753], ["C", "2i", 0.117, 0.3548, 0.8815], ["C", "2i", 0.1652, 0.7991, 0.2084], ["C", "2i", 0.21, 0.3465, 0.2436], ["C", "2i", 0.2944, 0.2286, 0.6655], ["C", "2i", 0.3212, 0.8466, 0.5574], ["C", "2i", 0.3705, 0.6559, 0.6249], ["C", "2i", 0.3858, 0.8782, 0.7023], ["C", "2i", 0.3976, 0.2597, 0.587], ["C", "2i", 0.4455, 0.7038, 0.1912], ["O", "2i", 0.29, 0.1386, 0.0167], ["N", "2i", 0.0192, 0.7949, 0.1284], ["N", "2i", 0.1047, 0.1902, 0.2281], ["N", "2i", 0.1315, 0.6601, 0.2502], ["N", "2i", 0.1891, 0.4419, 0.3321], ["N", "2i", 0.3102, 0.7028, 0.5078], ["N", "2i", 0.3941, 0.2515, 0.8047], ["N", "2i", 0.4168, 0.7582, 0.7439], ["N", "2i", 0.4355, 0.6976, 0.3206], ["H", "2i", 0.016, 0.3807, 0.4468], ["H", "2i", 0.089, 0.9304, 0.6825], ["H", "2i", 0.1157, 0.5585, 0.7906], ["H", "2i", 0.1564, 0.1928, 0.631], ["H", "2i", 0.2534, 0.3909, 0.9388], ["H", "2i", 0.2807, 0.9115, 0.4868], ["H", "2i", 0.3015, 0.3943, 0.1912], ["H", "2i", 0.2976, 0.9007, 0.2385], ["H", "2i", 0.3255, 0.1809, 0.9387], ["H", "2i", 0.333, 0.6747, 0.0968], ["H", "2i", 0.3666, 0.2538, 0.4753], ["H", "2i", 0.3776, 0.5462, 0.6185], ["H", "2i", 0.4022, 0.1825, 0.1004], ["H", "2i", 0.408, 0.9771, 0.7787]], "relaxed_in": "r²SCAN+rVV10", "starting_structure": "a measured one from the Crystallography Open Database"}, "ground_state": {"method": "r²SCAN+rVV10", "program": "dft", "energy_above_hull_meV_per_atom": 175, "band_gap_eV": 4.59, "magnetic_order": "none"}, "notes_on_the_results": {"notes": ["Spin–orbit coupling doesn't change the gap in r²SCAN on this structure, and so is taken not to change HSE06's."], "on_the_method": {"known_error": "In our tests on crystals other than halides to which it gave 4 to 6 eV, HSE06 missed 14 measured band gaps by 0.4 eV on average, nearly always too narrow, and 28 edges of absorption by as much, either way."}}, "run_times": {"this_property": ["HSE06 single point with band energies (73 atoms, 8 k-points, bands at 5 k-points): 49 s on 32 vCPUs (AMD EPYC).", "r²SCAN single point, 2 runs (73 atoms): 14 s (18 k-points) and 31 s (60 k-points) on 16 vCPUs (AMD EPYC).", "r²SCAN single point with band energies, 3 runs (73 atoms, 18 k-points): from 23 s (bands at 15 k-points) to 41 s (bands at 70 k-points) on 16 vCPUs (AMD EPYC), summing to 96 s.", "r²SCAN+SOC single point with band energies (73 atoms, 18 k-points, with a search for the band edges over many further k-points): 48 s on 16 vCPUs (AMD EPYC).", "Together these used 77 vCPU-minutes.", "Of these, the runs added for a study of the band edges with spin–orbit coupling (methods run: r²SCAN, r²SCAN+SOC) used 50 vCPU-minutes.", "A calculation may also rest on runs that weren't added for it."]}}